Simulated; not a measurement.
{"formula": "BaSr3O4", "space_group": "Cmmm", "property": "point defect", "of": {"defect": "Cl on O's site", "site": ["O", "4i", 0, 0.255, 0]}, "method": {"name": "r²SCAN supercell at one k-point, searched from several starting structures in PBEsol, relaxed in VASP, given its energies by single points in our DFT code, corrected for its size, and set against HSE06's band edges", "program": "VASP 6.6.1 for the supercells' structures, with our DFT code for their energies, our DFT code for the band edges and the permittivity, and pydefect 0.10.1 for the correction", "known_error": "Twenty donors' levels were 0.15 eV from measured ones on average, but the seven deeper than 0.1 eV were 0.4 off and the worst 1.4; formation energies were 0.5 eV off for Schottky and Frenkel pairs, nearly all in halides, and a like calculation of neutral oxygen vacancies was 0.8 eV off. All those tests but the oxygen vacancies' had VASP's energies for the supercells, and not our DFT code's. The cells weren't relaxed again in our DFT code, which would usually change the energies only slightly."}, "notes": ["Charges from +1 to −1 were calculated, in a supercell of 48 atoms whose images lie 9.8 Å apart. There, at one mean-value k-point, away from Γ, VASP relaxed eleven defect structures with PBEsol, and then, with r²SCAN, the best at each charge that the defect held. A relaxation stops, often at its first step in the second functional, once it is predicted to gain under 4 meV more in the first or 8 meV in the second, and that gain is counted. One that runs out of steps may have up to 50 meV left. The size correction (after Kumagai and Oba) uses a static permittivity of 23 to 25 by axis. Of two sites it is on the one that is lowest at a charge of +1, by 0.11 eV in PBEsol. Its other charges were started only there, and on another site its levels may differ.", "The remaining notes are on the crystal's structure and ground state.", "The gap in r²SCAN is typically 20 to 30% too narrow, by our tests."], "caution": "Some of these results are doubtful; see the notes after them.", "values": {"host_band_gap_eV": 4.17, "stable_charges": [1, 0], "further_charges_may_be_stable": true, "transition_levels": [{"charges": "+1/0", "above_valence_band_eV": 4.16, "below_conduction_band_eV": 0.01, "kind": "shallow donor"}], "formation_energy_with_fermi_level_at_valence_band_top_eV": {"+1": -2.11, "0": 2.04}, "formation_energy_with_fermi_level_in_mid_gap_eV": -0.03, "growth_for_these_energies": {"favours_the_defect": "most", "chemical_potentials_from_elements_at_0_K_eV": {"Cl": -4.55, "O": -5.46}, "in_equilibrium_with": ["the phases into which the crystal would decompose, in its place", "solid BaO from the Materials Project", "solid Ba₂O from our own calculations", "solid Ba₂OCl₂ (structure by analogy)"]}}, "structure": {"cell": {"a": 7.45, "b": 10.521, "c": 3.715}, "sites": [["Ba", "2a", 0, 0, 0], ["Sr", "2b", 0.5, 0, 0], ["Sr", "4f", 0.25, 0.25, 0.5], ["O", "4h", 0.261, 0, 0.5], ["O", "4i", 0, 0.255, 0]], "relaxed_in": "r²SCAN", "starting_structure": "a calculated one from the Alexandria database"}, "ground_state": {"method": "r²SCAN", "program": "our DFT code", "energy_above_hull_meV_per_atom": 26, "magnetic_order": "none"}, "notes_on_the_results": {"notes": ["Aligned by the mean electrostatic potential, HSE06's valence-band top lies 0.75 eV below r²SCAN's, and its conduction-band bottom 0.30 eV above r²SCAN's, whose gap is 3.12 eV with the supercell's settings. Unless it is said below, a deep level stays put while those edges move, so its depth changes by that edge's shift.", "The formation energies and levels are from single points in our DFT code with r²SCAN, at the same k-point, on the structures that VASP relaxed: the perfect cell's and the defect's at a charge of +1. The elements' energies are our DFT code's too, as the chemical potentials are. The structures, the spins, the orbitals that decide which states count and the band masses are VASP's. So are r²SCAN's own gap and band edges above.", "The level (+1/0) is shallow: no deeper state of its electron was found by a search that began in PBEsol, and a hydrogen-like model with a calculated band mass of 0.52 free-electron masses binds it by roughly 0.012 eV.", "At a charge of +1, it has 5 Sr at 2.75 to 2.87 Å and 1 Ba at 2.92 Å, where O had 5 Sr at 2.58 to 2.63 Å and 1 Ba at 2.68 Å.", "These energies put the crystal 26 meV per atom above its competing phases of other formulas, which is within the functional's error, so it is taken as level with them, which narrows the chemical potentials' range or fixes them.", "At a charge of −1 the extra electrons spread widely from each of the search's usual starting structures that settled in PBEsol, whose conduction band lies too low. So four distorted starting structures were relaxed again at a k-point where that band lies 0.64 eV higher. None gave a settled structure with those electrons localised in the gap. A DX centre isn't ruled out.", "Cl₂ and O₂ are taken as no richer than at 1000 K and 1 bar, and all else is at 0 K. With the Fermi level less than 2.11 eV above the valence-band top its energy is below zero, so it would form until it had pushed the Fermi level back.", "Only the nearest neighbours are listed, so longer bonds may be left out. HSE06 often makes so wide a gap too narrow, by a few tenths of an eV or, in the widest, by over 2 eV, so levels may lie further from one edge or both than is given, and one just inside the true gap may be missed. The edges' error also passes into the formation energies of charged states, and of those with a shallow or localised carrier.", "The remaining notes are on the crystal's structure and ground state.", "Learned potentials relaxed some other structures of this formula and put them higher, and DFT didn't calculate them, so one may still be lower."]}, "run_times": {"this_property": ["Our DFT code, r²SCAN single point (8 atoms, 54 k-points): 6 s on 4 vCPUs (AMD EPYC).", "Our DFT code, HSE06 single point with band energies (8 atoms, 45 k-points, bands at 3 k-points): 23 s on 16 vCPUs (AMD EPYC).", "Our DFT code, r²SCAN single point with band energies (8 atoms, 128 k-points, bands at 4 k-points): 5 s on 4 vCPUs (AMD EPYC).", "Our DFT code, r²SCAN DFPT Γ-point phonons, permittivity and Born charges with their ground state (8 atoms, 54 k-points, further k-points of its own for the field's response): 15 s on 16 vCPUs (AMD EPYC).", "pydefect, finite-size charge corrections, 10 runs: 2 to 3 s each on 4 vCPUs (AMD EPYC), summing to 21 s.", "Our DFT code, r²SCAN single point, 2 runs (48 atoms, 1 k-point): 16 s (charged cell) and 32 s on 4 vCPUs (Intel Xeon).", "Its runs, timed or not, include those on the perfect crystal, and any on an element, but not those behind its hull of competing phases."]}}